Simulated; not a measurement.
{"material": "amorphous SiO₂/largely crystalline HfO₂ with an oxide layer of 50% Nb and 50% Tm", "family": "dipole layers between amorphous silica and largely crystalline hafnia", "design": {"dopant": "Tm", "codopant": "Nb", "share": 50}, "added_cations_1e14_per_cm2": {"Nb": 3.63, "Tm": 3.63}, "method": "Learned potentials made this structure. NEP89 quenched the two films, and PET-MAD relaxed them, and then, with every mass set to 25 u, melted the middle of the stack at 5000 K, held it at 3200 K for 4.5 ps, cooled it to 1400 K in 9 ps and then to 100 K, and relaxed it. r²SCAN in our DFT code at 500 eV (PAW, Γ point, dipole correction) then relaxed it for up to 12 steps, towards 0.12 eV/Å. Atoms tagged 0 stayed where the potentials put them, and those tagged 2 moved as one body. The undoped stacks' and crystalline oxides' values were calculated beforehand in our DFT code, with the same PAW files. A threshold shift is the vacuum step of a blank, which is the same stack with a layer of HfO₂, less this stack's. The learned potential is poor for open 4f shells, so it melted Lu in place of Tm, and only the DFT relaxation tells the two apart. There Tm is trivalent, with its 4f electrons held in the core, so their levels are left out of the gap.", "check_against_measurements": "This method missed its check: for six elements, differences between mean shifts were 0.32 V off, where 0.25 was allowed and predicting no change gives 0.44. That supports a large change's direction, and not its size. The other quantities are unchecked. No measured shift was compared for Nb. No measured shift was compared for Tm.", "limits": "There is no silicon channel, gate metal or fixed charge, and the layer was put at the interface by hand. The potentials have no explicit long-range electrostatics. PET-MAD's energies favour large dipoles more than r²SCAN's do, so it probably exaggerates differences between layers. The slab's free faces can set its gap. The melt's height is fixed by an assumed volume for each oxide, which the added thickness mostly repeats.", "note": "This is one small glass. Its step scatters from glass to glass by 0.6 to 1.2 V, depending on the layer, so only the mean of many is a prediction. A state's shares are as our DFT code divides it among the atoms, and another division would give other shares.", "caution": "Some of these results are doubtful; see the notes after them.", "zero_of_the_shifts": "The blank only adds HfO₂ to HfO₂, which should shift nothing, yet its vacuum step lies 0.26 ± 0.05 V from that of the stack with no layer, for an unknown cause. So the zero of these shifts is unsure by about that much, and those from the blank were mostly more negative than the measured ones. This layer's mean shift is negative from the blank and positive from the stack with no layer, so the calculation doesn't show which way it moves a threshold.", "threshold_shift_of_all_cells_V": {"mean": -0.153, "standard_error": 0.073, "cells": 128, "mean_from_the_stack_with_no_layer": 0.112}, "r2SCAN": {"vacuum_step_hafnia_less_silica_eV": -2.107, "slab_gap_eV": 2.74, "highest_filled_state_shares": {"O": 0.94, "Si": 0.04, "Hf": 0.0, "Nb": 0.0, "Tm": 0.01}, "lowest_empty_state_shares": {"O": 0.32, "Si": 0.01, "Hf": 0.02, "Nb": 0.63, "Tm": 0.01}, "threshold_shift_V": 0.587, "largest_force_left_eV_per_angstrom": 0.116, "dopants": {"Nb": {"effective_coordination_number": 5.05, "oxygen_bond_angstrom": 1.934, "share_of_its_oxygens_on_Si": 0.33, "share_of_its_oxygens_on_Hf": 0.44}, "Tm": {"effective_coordination_number": 4.95, "oxygen_bond_angstrom": 2.224, "share_of_its_oxygens_on_Si": 0.67, "share_of_its_oxygens_on_Hf": 0.29}}, "Si_O_Si_bridges": 40, "oxygens_on_one_Si": 16, "O_O_bonds": 0}, "structure_from_the_learned_potentials": {"cell_angstrom": [10.5, 10.5, 29.0], "elements": "O Si O Si O O O Si O O Si Si O O Si Si O Si O Si O O O O O O Si O O Si Si O Si O O O O O O O O O Si O Si Si Si Si O O O O O O O O Si Si O O O O Si Si O O Si O O O O Si O O Hf O Hf O O O O O O O Hf Hf O Hf O O O O O O O O O O O Hf O Hf O O O Hf Hf O Hf O Hf O O O O Hf O O O O O Hf Hf Hf O Hf O Hf O O O O O Hf Hf O Hf Hf Hf O Hf O Hf O O O O O O Nb O Nb Tm O O O O Tm O O O Tm O Tm Nb O O Nb", "tags": "100110101110011100010110001110011100100000011001011110001000101100111110121121111111111222122111222222212111222122212121222111112221211222211122111111111111111111111111", "positions_angstrom": [[7.638, 5.898, 15.138], [8.084, 5.656, 6.434], [2.458, 1.23, 7.63], [2.078, 1.691, 10.939], [4.073, 6.082, 9.701], [4.621, 7.228, 5.339], [2.528, 2.68, 9.704], [8.967, 0.831, 7.018], [5.903, 8.013, 10.316], [8.72, 0.445, 12.76], [3.091, 3.991, 12.46], [7.81, 8.662, 6.635], [7.625, 8.585, 8.268], [8.416, 6.327, 10.702], [2.064, 6.893, 12.08], [6.563, 9.14, 9.43], [8.011, 5.58, 8.062], [2.859, 3.557, 5.601], [8.404, 7.239, 6.107], [5.219, 10.43, 14.96], [5.014, 1.647, 7.076], [9.76, 9.429, 10.715], [0.132, 2.342, 17.993], [6.356, 9.006, 6.003], [0.539, 3.223, 7.798], [4.599, 8.04, 7.802], [5.851, 2.972, 11.003], [6.709, 2.23, 12.097], [4.465, 10.206, 13.519], [5.016, 5.669, 5.753], [3.93, 6.607, 8.228], [7.336, 10.056, 10.574], [1.242, 7.387, 9.053], [1.881, 10.004, 13.82], [9.648, 1.973, 6.069], [4.716, 5.544, 7.33], [0.799, 0.911, 10.344], [10.43, 6.488, 8.786], [6.643, 5.344, 5.669], [5.637, 10.237, 8.592], [2.336, 6.854, 7.986], [2.965, 3.714, 7.212], [6.07, 1.26, 8.223], [6.628, 4.468, 10.824], [3.089, 9.848, 12.762], [10.417, 3.417, 6.279], [4.815, 8.59, 6.273], [8.484, 9.768, 11.665], [9.85, 0.458, 8.312], [8.253, 8.543, 12.865], [2.55, 6.882, 15.11], [3.07, 5.591, 11.987], [1.483, 7.142, 10.618], [3.967, 4.629, 5.006], [7.546, 1.38, 7.576], [0.984, 8.976, 8.878], [6.092, 5.337, 14.777], [3.644, 0.997, 6.488], [3.87, 9.921, 6.058], [9.304, 4.615, 6.049], [4.434, 3.463, 11.684], [1.226, 3.705, 5.297], [9.096, 5.736, 9.261], [8.223, 4.729, 11.21], [8.76, 9.914, 6.23], [3.258, 1.998, 5.241], [0.098, 10.188, 9.529], [1.956, 2.858, 12.09], [5.837, 2.246, 9.544], [9.212, 4.23, 9.995], [2.978, 0.446, 11.539], [2.073, 2.758, 8.164], [2.078, 4.765, 16.779], [3.327, 9.151, 22.173], [8.544, 5.188, 16.877], [8.657, 7.775, 20.367], [1.574, 8.037, 22.458], [1.491, 2.641, 20.29], [1.71, 5.369, 19.801], [8.569, 2.578, 20.305], [1.914, 7.932, 20.351], [6.943, 4.246, 17.733], [5.096, 2.697, 20.412], [8.692, 3.281, 15.97], [3.368, 1.492, 19.843], [3.534, 6.458, 19.947], [5.024, 7.796, 20.416], [10.325, 0.124, 23.561], [8.574, 4.222, 23.987], [5.073, 4.221, 23.994], [0.589, 3.427, 14.87], [8.576, 1.416, 23.936], [1.577, 9.476, 23.985], [8.879, 0.012, 19.364], [8.062, 9.167, 16.223], [3.342, 2.809, 18.269], [10.324, 9.152, 22.172], [8.573, 9.474, 23.987], [5.074, 6.664, 23.937], [3.326, 5.371, 23.563], [10.322, 1.374, 21.976], [3.327, 0.121, 23.564], [1.572, 6.666, 23.93], [6.518, 1.828, 18.458], [1.571, 1.417, 23.933], [10.236, 1.38, 19.809], [9.99, 6.172, 19.873], [6.77, 0.345, 14.535], [6.825, 0.122, 23.563], [3.327, 3.902, 22.172], [8.573, 2.786, 22.461], [1.615, 0.193, 19.453], [6.821, 3.903, 22.173], [3.326, 1.375, 21.981], [5.075, 9.472, 23.99], [1.527, 3.877, 18.519], [6.819, 6.625, 21.981], [10.486, 7.644, 18.582], [6.822, 9.153, 22.171], [8.122, 5.273, 20.081], [10.324, 6.624, 21.977], [8.573, 8.037, 22.461], [6.823, 5.371, 23.565], [1.632, 8.85, 18.581], [5.364, 5.39, 19.647], [8.772, 8.813, 18.1], [6.122, 3.678, 14.937], [6.615, 0.364, 19.766], [1.577, 4.224, 23.987], [3.326, 6.625, 21.979], [5.078, 1.415, 23.939], [3.303, 7.405, 18.186], [8.576, 6.663, 23.931], [4.004, 7.499, 16.282], [6.803, 6.978, 19.782], [10.326, 3.9, 22.172], [5.075, 8.035, 22.462], [1.576, 2.786, 22.459], [10.326, 5.372, 23.56], [9.405, 0.905, 15.094], [6.812, 3.708, 19.642], [2.479, 9.108, 16.615], [5.074, 2.784, 22.464], [6.823, 1.377, 21.979], [4.722, 1.135, 15.882], [7.977, 6.863, 17.959], [0.065, 9.689, 17.286], [2.925, 4.233, 14.056], [5.729, 5.918, 13.339], [10.321, 2.294, 16.024], [1.439, 1.128, 15.947], [8.503, 9.746, 14.508], [5.315, 6.318, 11.279], [4.673, 0.062, 19.701], [3.023, 8.23, 12.348], [6.86, 9.033, 18.941], [0.874, 6.422, 13.093], [5.247, 2.839, 16.889], [5.143, 8.966, 15.676], [8.595, 4.518, 12.754], [10.164, 8.791, 14.686], [9.248, 6.497, 13.655], [10.118, 4.878, 18.251], [7.627, 2.379, 13.901], [1.58, 5.263, 15.076], [10.225, 5.816, 15.474], [5.113, 5.873, 15.994], [1.12, 9.868, 15.585]]}, "structure_after_r2SCAN": {"cell_angstrom": [10.5, 10.5, 29.0], "elements": "O Si O Si O O O Si O O Si Si O O Si Si O Si O Si O O O O O O Si O O Si Si O Si O O O O O O O O O Si O Si Si Si Si O O O O O O O O Si Si O O O O Si Si O O Si O O O O Si O O Hf O Hf O O O O O O O Hf Hf O Hf O O O O O O O O O O O Hf O Hf O O O Hf Hf O Hf O Hf O O O O Hf O O O O O Hf Hf Hf O Hf O Hf O O O O O Hf Hf O Hf Hf Hf O Hf O Hf O O O O O O Nb O Nb Tm O O O O Tm O O O Tm O Tm Nb O O Nb", "tags": "100110101110011100010110001110011100100000011001011110001000101100111110121121111111111222122111222222212111222122212121222111112221211222211122111111111111111111111111", "positions_angstrom": [[7.937, 5.899, 14.978], [8.084, 5.656, 6.434], [2.458, 1.23, 7.63], [2.193, 1.572, 10.878], [4.114, 6.117, 9.701], [4.621, 7.228, 5.339], [2.548, 2.664, 9.698], [8.967, 0.831, 7.018], [5.959, 8.107, 10.339], [8.913, 0.491, 12.636], [3.258, 3.814, 12.413], [7.81, 8.662, 6.635], [7.625, 8.585, 8.268], [8.484, 6.318, 10.722], [2.272, 6.754, 11.937], [6.606, 9.196, 9.415], [8.011, 5.58, 8.062], [2.859, 3.557, 5.601], [8.404, 7.239, 6.107], [5.416, 10.431, 14.726], [5.014, 1.647, 7.076], [9.775, 9.384, 10.647], [0.564, 2.314, 17.719], [6.356, 9.006, 6.003], [0.539, 3.223, 7.798], [4.599, 8.04, 7.802], [5.995, 2.974, 10.934], [7.021, 2.276, 11.908], [4.635, 10.141, 13.307], [5.016, 5.669, 5.753], [3.93, 6.607, 8.228], [7.387, 10.162, 10.512], [1.24, 7.392, 9.031], [2.029, 9.716, 13.477], [9.648, 1.973, 6.069], [4.716, 5.544, 7.33], [0.848, 0.861, 10.356], [10.43, 6.488, 8.786], [6.643, 5.344, 5.669], [5.637, 10.237, 8.592], [2.336, 6.854, 7.986], [2.965, 3.714, 7.212], [6.07, 1.26, 8.223], [6.664, 4.514, 10.797], [3.318, 9.672, 12.5], [10.417, 3.417, 6.279], [4.815, 8.59, 6.273], [8.535, 9.816, 11.581], [9.85, 0.458, 8.312], [8.285, 8.612, 12.762], [2.957, 6.827, 14.744], [3.16, 5.378, 11.849], [1.532, 7.123, 10.588], [3.967, 4.629, 5.006], [7.546, 1.38, 7.576], [0.984, 8.976, 8.878], [6.394, 5.333, 14.657], [3.644, 0.997, 6.488], [3.87, 9.921, 6.058], [9.304, 4.615, 6.049], [4.588, 3.256, 11.691], [1.226, 3.705, 5.297], [9.104, 5.732, 9.248], [8.27, 4.708, 11.186], [8.76, 9.914, 6.23], [3.258, 1.998, 5.241], [0.114, 10.187, 9.504], [2.132, 2.65, 12.118], [5.871, 2.277, 9.489], [9.226, 4.216, 9.943], [3.138, 0.277, 11.293], [2.073, 2.758, 8.164], [2.463, 4.933, 16.616], [3.735, 9.168, 21.867], [8.929, 5.147, 16.638], [9.072, 7.786, 20.06], [1.983, 8.054, 22.153], [1.891, 2.652, 20.014], [2.104, 5.382, 19.546], [8.989, 2.592, 20.006], [2.296, 7.961, 20.056], [7.32, 4.21, 17.468], [5.502, 2.699, 20.107], [9.056, 3.194, 15.715], [3.747, 1.486, 19.544], [3.938, 6.489, 19.644], [5.414, 7.809, 20.121], [10.733, 0.141, 23.256], [8.982, 4.239, 23.682], [5.481, 4.238, 23.689], [0.943, 3.441, 14.715], [8.985, 1.433, 23.63], [1.985, 9.493, 23.679], [9.258, 0.006, 19.151], [8.293, 9.235, 16.11], [3.702, 2.813, 17.985], [10.732, 9.169, 21.866], [8.982, 9.491, 23.681], [5.482, 6.682, 23.632], [3.734, 5.388, 23.258], [10.73, 1.392, 21.671], [3.735, 0.138, 23.258], [1.98, 6.683, 23.624], [6.919, 1.785, 18.157], [1.979, 1.434, 23.628], [10.636, 1.362, 19.529], [10.4, 6.174, 19.585], [6.966, 0.37, 14.338], [7.233, 0.139, 23.258], [3.735, 3.919, 21.867], [8.981, 2.803, 22.156], [2.015, 0.21, 19.151], [7.229, 3.92, 21.868], [3.735, 1.392, 21.676], [5.483, 9.49, 23.685], [1.908, 3.902, 18.26], [7.228, 6.642, 21.676], [10.902, 7.618, 18.273], [7.23, 9.17, 21.866], [8.517, 5.272, 19.805], [10.732, 6.641, 21.671], [8.982, 8.054, 22.155], [7.231, 5.388, 23.26], [2.004, 8.856, 18.272], [5.743, 5.405, 19.346], [9.158, 8.805, 17.9], [6.443, 3.679, 14.743], [6.988, 0.351, 19.482], [1.986, 4.241, 23.681], [3.734, 6.642, 21.674], [5.486, 1.433, 23.634], [3.674, 7.479, 17.913], [8.984, 6.68, 23.625], [4.316, 7.477, 16.0], [7.193, 6.965, 19.491], [10.734, 3.917, 21.866], [5.483, 8.052, 22.157], [1.984, 2.803, 22.154], [10.734, 5.389, 23.255], [9.755, 0.78, 14.928], [7.224, 3.697, 19.362], [2.668, 8.985, 16.226], [5.482, 2.802, 22.158], [7.231, 1.394, 21.674], [4.9, 1.135, 15.637], [8.398, 6.836, 17.702], [0.378, 9.735, 17.057], [3.226, 4.139, 13.99], [5.956, 5.972, 13.276], [10.706, 2.231, 15.798], [1.747, 1.021, 15.502], [8.654, 9.778, 14.387], [5.362, 6.425, 11.28], [5.047, 0.062, 19.392], [3.384, 8.017, 12.123], [7.238, 9.008, 18.706], [1.114, 6.341, 13.012], [5.575, 2.818, 16.63], [5.431, 8.972, 15.45], [8.743, 4.47, 12.696], [10.268, 8.623, 14.468], [9.498, 6.602, 13.526], [10.5, 4.827, 18.021], [7.997, 2.431, 13.678], [1.886, 5.284, 14.895], [10.52, 5.8, 15.317], [5.44, 5.838, 15.901], [1.275, 9.761, 15.244]]}, "notes_on_the_results": {"known_limit": "Where our DFT code holds a lanthanide's 4f shell in the core, it uses pslibrary's PAW files with an added f projector. That projector was set by agreement with VASP, so a repeat in VASP isn't wholly independent. "}, "run_times": ["melt and quench of 2 cells with the learned potential PET-MAD, 64 runs (168 atoms): 2,195 to 6,364 s each on 4 vCPUs (AMD EPYC, Intel Xeon).", "r²SCAN relaxation in our DFT code, 128 runs (168 atoms): 156 to 834 s each on 16 vCPUs (AMD EPYC, Intel Xeon).", "HSE06 single point in our DFT code, 4 runs (168 atoms): 662 to 961 s each on 16 vCPUs (AMD EPYC)."]}